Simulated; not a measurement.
{"formula": "Mn3Ta2O8", "space_group": "I4_1/a", "property": "the gap in a hybrid made for molecules, with unscreened exchange at long range", "method": {"name": "a long-range corrected hybrid, starting from the crystal as relaxed in r²SCAN+U (U = 1.7 eV on Mn)", "program": "dft", "settings": {"hybrid": "LC-wPBE"}, "run_in": "LC-ωPBE", "as_run": ["The DFT code calculated the crystal as relaxed in r²SCAN+U, with no atom moved and in its magnetic order, in LC-ωPBE, which has no exact exchange at short range and 100% at long range, on PBE."], "in_general": "CAM-B3LYP (Yanai et al., 2004) and LC-ωPBE (Vydrov and Scuseria, 2006) lack a crystal's screening. Spin–orbit coupling and zero-point motion are left out. Allowing for those, in our tests CAM-B3LYP's gaps were 1 to 3 eV too wide in semiconductors and main-group oxides, and LC-ωPBE's 4 to 5, reaching 5 and 7 with partly filled d shells. CAM-B3LYP was within about 1 eV in alkali halides and alkaline-earth fluorides. The DFT code gives the levels and the moments. Our own scripts find the band edges, taking levels between the k-mesh's points from a like hybrid of shorter range."}, "notes": ["The DFT code calculated the crystal as relaxed in r²SCAN+U, with no atom moved and in its magnetic order, in LC-ωPBE, which has no exact exchange at short range and 100% at long range, on PBE."], "values": {"band_gap_by_LC-ωPBE_in_eV": 9.3}, "structure": {"origin_choice": 2, "cell": {"a": 11.274, "c": 9.83}, "sites": [["Mn", "4a", 0, 0.25, 0.125], ["Mn", "4b", 0, 0.25, 0.625], ["Mn", "16f", 0.1156, 0.0443, 0.4065], ["Ta", "16f", 0.0762, 0.0549, 0.8705], ["O", "16f", 0.0374, 0.3968, 0.0194], ["O", "16f", 0.0504, 0.3785, 0.466], ["O", "16f", 0.062, 0.4472, 0.7534], ["O", "16f", 0.1777, 0.4609, 0.2454]], "relaxed_in": "r²SCAN+U (U = 1.7 eV on Mn)", "starting_structure": "a measured one from the Crystallography Open Database"}, "notes_on_the_results": {"notes": ["Band gap (LC-ωPBE): 9.30 eV, indirect, from the zone-boundary point k = (0.5, 0.5, 0.5) to Γ. The least direct gap is 9.33 eV, at Γ. r²SCAN+U's own gap is 2.91 eV, and its least direct gap is 2.93 eV. Here k is in the reciprocal axes of the conventional cell.", "Moments in LC-ωPBE: Mn1 3.98 (3.96 before), Mn2 4.31 (4.30 before), Mn3 4.08 (4.07 before) μB, with a net moment of 0.00 μB per formula unit."]}, "run_times": {"this_calculation": ["LC-ωPBE single point (52 atoms, 16 k-points, spin-polarised): 12 min on 16 vCPUs (AMD EPYC).", "The DFT code, double-range-separated hybrid single point with band energies (52 atoms, 16 k-points, bands at 2 k-points, spin-polarised): 20 min on 32 vCPUs (Intel Xeon).", "Together these used 14 vCPU-hours."]}}